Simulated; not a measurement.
{"series": "N in place of the Si on the dangling bonds in a stack of Si₄O₅N₂ on Si(001)", "what_changes": "the site", "about": "These values are gathered from the members' own records, and the series may have further members that aren't given here. A pair of members is compared in the methods that have both. The methods disagree on it if two put it in opposite orders, each by more than any stated margin, and it's otherwise too close to tell if one is within that margin. Signs are counted likewise. A percentage is null where the mean size is within the margin. Agreement between methods doesn't show that they're right.", "quantities": [{"quantity": "the energy that passivation takes up, in eV, with atoms exchanged with their elements and the Fermi level at mid-gap in Si", "methods_and_checks": ["Plane-wave PAW DFT, with waves that fade out about a cutoff of 510 eV and end at 561, the one k-point (¼, ¼, ¼) and 0.01 eV of Gaussian smearing. The meta-GGA r²SCAN and the screened hybrid HSE06 each relaxed all the atoms, at a fixed lattice. The learned potential PET-MAD proposed the forms. Each defect is in its lowest held charge, and a group such as OH is whole unless a note says otherwise. A layer's band edges are calculated apart, in the same functional on a k-mesh, and lined up by the potential at its inner atoms. They are the bulk material's, and lack a thin layer's confinement, though a monolayer's are those of the lone sheet. A crystal's have r²SCAN's shift from spin–orbit coupling, which nothing else has, and a glass's lie in the tails of its bands. Against 10 measured activation energies of H₂'s reaction with dangling bonds and of the H's loss, with zero-point terms, HSE06 was 0.35 eV off on average (16% of their size). That missed our marks, but beat predicting no change between like cases. The others' mean misses were: HISS 0.36 eV (17%), r²SCAN 0.39 eV (18%). At the Si and Ge of a channel, its barriers counted from H₂ in the gas were on average 0.33 eV too low (21%), and its energies to free an H atom 0.48 eV too high (18%). Some of the measured barriers count from H₂ dissolved in the oxide, which could move that first error by 0.1 eV (6%) either way. Those are all in Si, SiGe, SiC or SiO₂, and no other material's, passivant's or step's energy was checked. r²SCAN's anharmonic X–H stretches were on average 2.6% from 12 measured ones, some of them on free surfaces. That failed our check, as it did no better between like cases than predicting no change. Against 10 measured levels of dangling bonds at Si and SiC under SiO₂, HSE06 was 0.58 eV off on average (28% of the gap). That failed our check, as it did no better between like cases than predicting no change. On Si its +1/0 levels were on average 0.31 eV too low (28%), and its 0/−1 levels 0.13 eV too high (12%). On SiC those of a C adatom over a second-layer C, which may not be the measured centre, were 2.01 eV too high (62%). Against 46 measured levels of main-group defects in bulk crystals, placed in the middle of such stacks' channels, HSE06 gave a value for 43, and was 0.13 eV off on average (7% of the gap). That missed our marks, but beat predicting no change between like cases. Against 24 measured levels of transition metals placed likewise, HSE06 was 0.18 eV off on average (13% of the gap). That passed our check. Against 9 measured levels in insulators, which are less surely assigned, HSE06 gave a value for 7, and was 0.54 eV off on average (8% of the insulator's calculated gap), mostly too low. That missed our marks, but beat predicting no change between like cases. Against 36 measured valence offsets at insulators, HSE06 was 0.73 eV off on average (36% of their size), mostly too low. That missed our marks, but beat predicting no change between like cases. HSE06's isotropic hyperfine couplings were a median of 22% from 9 measured ones. That missed our marks, but beat predicting no change between like cases."], "members": [{"member": "a dangling bond on Si, backed by three Si (a centre of the Pb family), at H119, 0.9 Å into the Si from interface 1, Si(001) under Si₄O₅N₂", "HSE06": -1.24, "HISS": -1.16, "r²SCAN": -1.34}, {"member": "a dangling bond on Si, backed by three Si (a model of the Pb1 centre), at H122, 1.1 Å into the Si from interface 2, Si(001) under Si₄O₅N₂", "HSE06": -1.54, "HISS": -1.56, "r²SCAN": -1.59}], "agreement": {"margin": 0.05, "all methods": {"on_each_member's_sign": {"agree": 2, "disagree": 0}, "on_each_pair's_order": {"agree": 1, "disagree": 0}}, "HISS against HSE06": {"on_each_member's_sign": {"agree": 2, "disagree": 0}, "on_each_pair's_order": {"agree": 1, "disagree": 0}, "mean_difference": 0.03, "mean_absolute_difference_as_percent_of_the_mean_size": 3.6, "mean_absolute_difference_in_changes_between_members_as_percent_of_their_mean_size": 33.3}, "r²SCAN against HSE06": {"on_each_member's_sign": {"agree": 2, "disagree": 0}, "on_each_pair's_order": {"agree": 1, "disagree": 0}, "mean_difference": -0.075, "mean_absolute_difference_as_percent_of_the_mean_size": 5.4, "mean_absolute_difference_in_changes_between_members_as_percent_of_their_mean_size": 16.7}}}]}